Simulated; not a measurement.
{"formula": "PuNi2Si2", "space_group": "I4/mmm", "property": "magnetic ground state among collinear orders", "method": {"name": "r²SCAN", "program": "dft", "known_error": "On compounds of Ce, Yb and the actinides in our tests, it told rightly whether a magnet has a net moment or is an antiferromagnet in 29 of 41, and gave moments to 30 of 43 that have no magnetic order."}, "notes": ["The moments are spins alone, and a site's is that within a sphere whose radius is about 0.4 of its atom's shortest bond.", "The values with spin–orbit coupling rest on a further run, with no atom moved and the spins started along c. All the others leave it out.", "A partly filled 5f shell has several states in r²SCAN, and a calculation can end in one that is up to 0.1 eV per atom above the lowest, with another gap and another ranking of the magnetic orders. In our tests, r²SCAN's volumes for metals with moments on plutonium ran from 6% too small to 10% too large.", "The moments on plutonium are the spins alone, without the orbital moment, which opposes the spin and is usually as large or larger. The real moments on plutonium, and their order, may be quite different, and in many such metals they vanish. With five 5f electrons plutonium's real moment is about 1 μB at most, and with six it is zero, so a larger spin here doesn't mean a larger real moment.", "The fillings of the 5f orbitals in these states weren't compared, so some of the difference between them may not be a coupling of the spins.", "DFT can miss strong correlation in the 5f bands of plutonium, so the real states at the Fermi level may be quite different.", "r²SCAN can give a metal moments that are too large, or that the real one lacks, and can choose the wrong order."], "caution": "Some of these results are doubtful; see the notes after them.", "values": {"magnetic_order": "antiferromagnetic", "kind_of_order_is_decided_in_this_method": true, "net_moment_μB_per_formula_unit": 0.0, "site_moments_μB": {"Pu": [4.8, -4.8]}, "with_spin_orbit": {"sizes_of_spin_moments_μB": {"Pu": 4.55}}, "without_it_on_the_same_k_points": {"sizes_of_spin_moments_μB": {"Pu": 4.79}}, "list_of_orders": [{"order": "the ground state's order (spins opposed in all of the Pu–Pu pairs at 3.96 Å, half at 5.56 Å and none at 5.60 Å)", "energy_meV_per_magnetic_atom": -49}, {"order": "spins opposed in none of the Pu–Pu pairs at 3.96 Å, all at 5.56 Å and none at 5.60 Å", "energy_meV_per_magnetic_atom": -27}, {"order": "spins opposed in half of the Pu–Pu pairs at 3.96 Å, half at 5.56 Å and all at 5.60 Å", "energy_meV_per_magnetic_atom": -4.3}, {"order": "parallel spins", "energy_meV_per_magnetic_atom": 0}]}, "structure": {"cell": {"a": 3.946, "c": 9.631}, "sites": [["Pu", "2a", 0, 0, 0], ["Ni", "4d", 0, 0.5, 0.25], ["Si", "4e", 0, 0, 0.3719]], "relaxed_in": "r²SCAN", "starting_structure": "a calculated one from the Materials Project"}, "ground_state": {"method": "r²SCAN", "program": "dft", "energy_above_hull_meV_per_atom": 0}, "notes_on_the_results": {"notes": ["By their coarse meshes of k-points, the list's energies can be several meV off.", "Learned potentials relaxed some other structures of this formula and put them higher, and DFT didn't calculate them, so one may still be lower.", "Spins are opposed in all of the Pu–Pu pairs at 3.95 Å and in half at 5.57 Å. The spins form alternating (110) layers, 2.8 Å apart.", "This is the lowest state found from four collinear starts. The list's distances and energies, per Pu, are from rougher runs with fewer k-points, on the structure relaxed from parallel spins. With the two compared states relaxed and with the full k-points, this state lies 49 meV per Pu below parallel spins."]}}